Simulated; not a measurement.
{"formula": "PdAu5Zn6", "space_group": "Immm", "property": "electric field gradients and quadrupole couplings", "method": {"name": "r²SCAN", "program": "dft", "known_error": "These runs use's own PAW data, which differ from the ground state's."}, "notes": ["The gradients are for atoms at rest. Vzz is the tensor's principal value of largest size. A coupling is the size of eQVzz/h, for the isotope's tabulated quadrupole moment Q (Stone, IAEA, INDC(NDS)-0833, 2021). A site's number counts its element's sites in the structure's order.", "Spin–orbit coupling is left out, which can move the gradients at and beside Au. In our tests it moved some heavy elements' by next to nothing, and Bi's in Bi₂Se₃ by over half."], "caution": "Some of these results are doubtful; see the notes after them.", "values": {"sites": {"Pd": {"Vzz_1e21_V_per_m2": null}, "Au1": {"Vzz_1e21_V_per_m2": -7.5, "asymmetry": 0.17, "Vzz_axis": "along b", "isotope": "197Au", "quadrupole_coupling_size_MHz": 99.3, "highest_NQR_line_MHz": 49.9}, "Au2": {"Vzz_1e21_V_per_m2": -0.72, "asymmetry": 0.68, "Vzz_axis": "along a", "isotope": "197Au", "quadrupole_coupling_size_MHz": 9.47, "highest_NQR_line_MHz": 5.09}, "Au3": {"Vzz_1e21_V_per_m2": 2.88, "asymmetry": 0.37, "Vzz_axis": "along b", "isotope": "197Au", "quadrupole_coupling_size_MHz": 38.1, "highest_NQR_line_MHz": 19.5}, "Zn1": {"Vzz_1e21_V_per_m2": -0.68, "asymmetry": 0.75, "isotope": "67Zn", "quadrupole_coupling_size_MHz": 2.02, "highest_NQR_line_MHz": 0.556}, "Zn2": {"Vzz_1e21_V_per_m2": -0.34, "asymmetry": 0.25, "isotope": "67Zn", "quadrupole_coupling_size_MHz": 0.991, "highest_NQR_line_MHz": 0.294}}}, "structure": {"cell": {"a": 4.429, "b": 6.229, "c": 13.331}, "sites": [["Pd", "2a", 0, 0, 0], ["Au", "2d", 0.5, 0, 0.5], ["Au", "4i", 0, 0, 0.3315], ["Au", "4j", 0.5, 0, 0.1663], ["Zn", "4h", 0, 0.2569, 0.5], ["Zn", "8l", 0, 0.2466, 0.1629]], "relaxed_in": "r²SCAN", "starting_structure": "a calculated one from the Alexandria database"}, "ground_state": {"method": "r²SCAN", "program": "dft", "energy_above_hull_meV_per_atom": 8, "magnetic_order": "none"}, "notes_on_the_results": {"notes": ["In 10²¹ V/m², Vzz comes out as −0.51 (asymmetry 0.87) at Pd. That isn't given as a value, since it changes much with the k-points.", "At Au1, a coarser mesh of k-points changes the gradient by 5%.", "At Au2, a coarser mesh of k-points changes the gradient by 9%.", "At Au3, a coarser mesh of k-points changes the gradient by 7%.", "By Löwdin's projections in the DFT code, Au1's d orbitals hold 9.78 electrons, and dxy + dx²−y² − (dxz + dyz)/2 − dz² is 0.00, with z along the axis of Vzz; Au2's d orbitals hold 9.79 electrons, and dxy + dx²−y² − (dxz + dyz)/2 − dz² is 0.00, with z along the axis of Vzz; Au3's d orbitals hold 9.78 electrons, and dxy + dx²−y² − (dxz + dyz)/2 − dz² is 0.00, with z along the axis of Vzz. These counts move charge from anions to cations, so they compare only between sites with like neighbours, and to about 0.03 electron. A positive imbalance makes Vzz more positive, but uneven p orbitals, which aren't counted, often outweigh it.", "The gradient at Au1, Au2 and Au3 is less sure than the known error says. Those of linear gold(I) were 11 to 38% too small, and those of square-planar gold(III) up to 1.9 mm/s off, most of all where the measured one is near zero.", "At Zn1 and Zn2, a coarser mesh of k-points may change the gradient by up to a quarter, or by 0.04 × 10²¹ V/m² where it is small.", "Where the asymmetry is near 1, Vzz's sign and axis say little."]}, "run_times": {"this_property": ["r²SCAN single point with electric field gradients (12 atoms, 1,080 k-points): 51 s on 4 vCPUs (Intel Xeon).", "r²SCAN single point with electric field gradients on a coarser k-mesh as a check (12 atoms, 480 k-points): 44 s on 4 vCPUs (Intel Xeon).", "r²SCAN single point (12 atoms, 480 k-points): 56 s on 4 vCPUs (AMD EPYC).", "Together these used 10 vCPU-minutes."]}}